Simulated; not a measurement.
{"formula": "AgTiVO5", "space_group": "C2/c", "property": "relaxed structure and formation energy", "method": {"name": "r²SCAN", "program": "dft", "known_error": "On oxides and halides in our tests, it missed measured formation enthalpies by 0.07 eV per atom and volumes by 1% on average. Its competing phases and elements may have used one too. Put on one zero, their energies agreed within 0.13 meV per atom in nine of ten, but about one magnetic run in fifty ended in another state."}, "notes": ["A learned potential took the relaxation's first steps, and DFT finished it. No distortion of lower symmetry was looked for, except any that an order of spins or orbitals brings, so the crystal may be unstable against one.", "The hull is built from a list of measured and predicted phases of these elements, in the same method. Most of those were relaxed by a learned potential and then loosely by DFT, which in a few left the potential's cell as it was.", "In our tests the cohesive energies of 22 transition metals missed by 0.4 eV per atom on average, and a compound carries its elements' errors in proportion.", "A label such as O1 counts that element's sites, in the structure's order.", "The formation energy is relative to fcc Ag, ω-Ti (lower in r²SCAN than its usual form), bcc V and O₂ molecules.", "Our list of phases has no other structure of this formula, so none was compared.", "r²SCAN puts Cu's and Ag's filled d levels too high, so such a compound's gap is typically 0.8 to 1.5 eV too narrow, and can close."], "structure": {"cell": {"a": 6.849, "b": 8.91, "c": 7.201, "beta": 113.61}, "sites": [["Ag", "4e", 0, 0.3223, 0.25], ["Ti", "4a", 0, 0, 0], ["V", "4e", 0, 0.6787, 0.25], ["O", "4e", 0, 0.061, 0.25], ["O", "8f", 0.0977, 0.2067, 0.6161], ["O", "8f", 0.1994, 0.4328, 0.9123]], "relaxed_in": "r²SCAN", "before_relaxation": {"source": "a calculated one from the Alexandria database", "space_group": "C2/c", "cell": {"a": 7.257, "b": 8.883, "c": 7.372, "beta": 114.69}, "sites": [["Ag", "4e", 0, 0.3166, 0.25], ["Ti", "4a", 0, 0, 0], ["V", "4e", 0, 0.6667, 0.25], ["O", "4e", 0, 0.0541, 0.25], ["O", "8f", 0.0696, 0.2157, 0.5999], ["O", "8f", 0.2052, 0.4473, 0.8966]]}}, "values": {"formation_energy_eV_per_atom": -2.379, "energy_above_hull_meV_per_atom": 27, "cohesive_energy_eV_per_atom": 5.68, "band_gap_eV": 1.61, "gap_is_direct": false, "least_direct_gap_eV": 1.7, "density_g_per_cm3": 4.73, "volume_Å3_per_atom": 12.58, "magnetic_order": "none", "dimensions_of_bonding": 3, "is_polar": false, "nearest_neighbours_Å": {"V–O": 1.71, "Ti–O": 1.88, "Ag–O": 2.33}, "neighbours": {"Ag": "7 O at 2.33 to 2.65 Å", "Ti": "6 O (2 at 1.88, 2 at 1.99 and 2 at 2.02 Å) [TiO₆ octahedron]", "V": "4 O at 1.71 Å [VO₄ tetrahedron]", "O1": "2 Ti at 1.88 Å (146° apart) and 1 Ag at 2.33 Å", "O2": "1 V at 1.71 Å, 1 Ti at 2.02 Å (V–O–Ti 130°) and 2 Ag at 2.54 and 2.65 Å", "O3": "1 V at 1.71 Å, 1 Ti at 1.99 Å (V–O–Ti 146°) and 1 Ag at 2.59 Å"}, "shortest_distances_of_other_pairs_Å": {"Ag–V": 3.18, "Ti–V": 3.38, "Ag–Ti": 3.39, "Ti–Ti": 3.6}, "lowest_mixture_of_other_formulas": [{"formula": "AgVO3", "space_group": "Cm", "share_of_atoms": 0.625, "formation_energy_eV_per_atom": -1.854, "structure_is_from": "the Materials Project"}, {"formula": "TiO2", "space_group": "I4_1/amd", "share_of_atoms": 0.375, "formation_energy_eV_per_atom": -3.326, "structure_is_from": "the Materials Project"}], "energy_above_that_mixture_meV_per_atom": 27}, "notes_on_the_results": {"notes": ["Through its 7 O, Ag shares edges with 2 Ag, 4 Ti and 1 V, and corners with 4 V. Through its 6 O, Ti shares edges with 4 Ag, and corners with 2 Ti (Ti–O–Ti 146°) and 4 V. Through its 4 O, V shares an edge with 1 Ag, and corners with 4 Ag and 4 Ti.", "The TiO₂ in the mixture lies 14 meV per atom below its usual form, which is in space group P4_2/mnm (COD 9001681).", "No moments survive from a start with parallel spins.", "The band gap is indirect, from a point near k = (0.22, 0.29, −0.17) to the zone-boundary point k = (0, 1, 0). The least direct gap lies at Γ. Here k is in the reciprocal axes of the conventional cell."]}, "run_times": {"relaxation_and_ground_state": ["The learned potential PET-OMat, first guess at the structure, which DFT may not use (16 atoms): 15 s on 4 vCPUs (Intel Xeon).", "r²SCAN single point (16 atoms, 45 k-points, spin-polarised): 22 s on 4 vCPUs (AMD EPYC).", "r²SCAN single point (16 atoms, 245 k-points): 9 s on 16 vCPUs (AMD EPYC).", "r²SCAN relaxation, 2 runs (16 atoms): 4 s (48 k-points, 2 steps) and 13 s (45 k-points, 9 steps) on 16 vCPUs (AMD EPYC).", "r²SCAN single point with band energies (16 atoms, 48 k-points, bands at 109 k-points): 8 s on 16 vCPUs (AMD EPYC).", "r²SCAN single point with band energies, 2 runs (16 atoms, 48 k-points): 10 s (bands at 28 k-points) and 10 s (bands at 17 k-points) on 4 vCPUs (AMD EPYC).", "Together these used 13 vCPU-minutes."]}}